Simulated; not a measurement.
{"formula": "Ba2CrO5", "space_group": "C2/m", "property": "Bader charges", "method": {"name": "r²SCAN, with Bader's analysis of the density", "program": "our DFT code", "known_error": "In our tests on over 100 crystals, our DFT code's and VASP's mean charges of an element differed by 0.01 e in the median, and by about 0.3 e at most, in perchlorates, where our DFT code's match a calculation with all the electrons."}, "notes": ["Sites are numbered by element in the order of the structure's list, and are given only where an element's atoms differ by 0.05 e or more.", "A Bader charge is not an oxidation state: in a salt it's usually smaller, and in an alloy it also counts how the atoms share the space.", "Our own script averages the atoms' charges, and gives any maximum of the density on a bond between two like atoms of a non-metal or metalloid to those atoms.", "The remaining notes are on the crystal's structure and ground state.", "The gap in r²SCAN is typically 20 to 30% too narrow, by our tests."], "values": {"mean_charges_e": {"Ba": 1.58, "Cr": 2.17, "O": -1.07}, "charges_of_unlike_sites_e": {"O1": -1.37, "O2": -0.98, "O3": -0.95, "O4": -1.01}, "mean_basin_volumes_Å3": {"Ba": 25.8, "Cr": 7.3, "O": 17.3}}, "structure": {"cell": {"a": 14.453, "b": 5.946, "c": 7.532, "beta": 116.21}, "sites": [["Ba", "4i", 0.0142, 0, 0.2659], ["Ba", "4i", 0.3477, 0, 0.8836], ["Cr", "4i", 0.3315, 0, 0.3524], ["O", "4g", 0, 0.2473, 0], ["O", "4i", 0.2156, 0, 0.3413], ["O", "4i", 0.4156, 0, 0.5848], ["O", "8j", 0.1552, 0.2732, 0.7614]], "relaxed_in": "r²SCAN", "starting_structure": "a calculated one from the Open Quantum Materials Database"}, "ground_state": {"method": "r²SCAN", "program": "our DFT code", "energy_above_hull_meV_per_atom": 8, "magnetic_order": "none"}, "run_times": {"this_property": ["Our DFT code, r²SCAN single point with Bader charges (16 atoms, 135 k-points): 8 s on 16 vCPUs (AMD EPYC)."]}}